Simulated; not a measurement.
{"formula": "Pa2I8Cl", "space_group": "C2/m", "property": "effective masses", "method": {"name": "r²SCAN+rVV10 without spin–orbit coupling or phonons, as the bare bands' conductivity masses, averaged over each edge's carriers at 300 K", "program": "The DFT code and BoltzTraP2 26.3.1", "known_error": "We have no test on magnets or on bands as narrow as its holes', whose masses depend strongly on the functional, and whose real carriers often hop as small polarons."}, "notes": ["A carrier's mass is the harmonic mean over directions.", "The distance to the next band is the least at one k-point, among the states within 0.1 eV of the edge.", "A density-of-states mass is that of one band with both spins which would hold as many carriers.", "The moments are held in their order, which a real crystal may have lost at 300 K. Another order, even of nearly the same energy, can halve or double a heavy mass.", "Values are capped at 50 mₑ. A heavier mass is only rough, and the interpolation's noise can make it far too light.", "In reality an actinide's 5f bands are much changed by spin–orbit coupling and by correlation, which are left out, so the figures for any edge that is made of them are only a rough guide.", "Coordinates of k are in the reciprocal axes of the conventional cell.", "The remaining notes are on the crystal's structure and ground state.", "Few compounds of Pa have been made, so a missing competing phase is likelier than usual.", "A partly filled 5f shell has several states in r²SCAN, and a calculation can end in one that is up to 0.1 eV per atom above the lowest, with another gap and another ranking of the magnetic orders.", "r²SCAN puts the filled 5f levels of protactinium too high and the empty ones too low, so the real gap may be much wider than r²SCAN's, as it was by 1.5 to 2 eV in our tests of three dioxides.", "r²SCAN+rVV10 can choose the wrong magnetic order, or give one to a crystal that really has none."], "caution": "Some of these results are doubtful; see the notes after them.", "values": {"electron_mass_mₑ": 2.2, "electron_masses_by_direction_mₑ": {"at 21° from c": 0.96, "at 20° from [101]": 3.2, "along b": "over 50"}, "electron_density_of_states_mass_mₑ": 2.6, "effective_density_of_conduction_states_at_300_K_per_cm3": 1.1e+20, "conduction_bottom_at": "zone-boundary point k = (0, 1, 0.5)", "distance_to_the_next_conduction_band_of_its_spin_eV": 0.22, "distance_to_the_conduction_bottom_of_the_other_spin_eV": 0.58, "hole_mass_mₑ": 18, "hole_masses_by_direction_mₑ": {"at 2° from c": 6.3, "at 2° from the normal to the bc plane": "over 50", "along b": "over 50"}, "hole_density_of_states_mass_mₑ": 9.3, "effective_density_of_valence_states_at_300_K_per_cm3": 7.1e+20, "valence_top_at": "zone-boundary point k = (0, 1, 0.5)", "distance_to_the_next_valence_band_of_its_spin_eV": 0.9, "distance_to_the_valence_top_of_the_other_spin_eV": 0.99}, "structure": {"cell": {"a": 9.587, "b": 13.037, "c": 8.725, "beta": 93.4}, "sites": [["Pa", "4i", 0.1154, 0, 0.2887], ["I", "4i", 0.196, 0, 0.63], ["I", "4i", 0.401, 0, 0.2021], ["I", "8j", 0.1028, 0.2224, 0.2815], ["Cl", "2a", 0, 0, 0]], "relaxed_in": "r²SCAN+rVV10", "starting_structure": "a calculated one from the Open Quantum Materials Database"}, "ground_state": {"method": "r²SCAN+rVV10", "program": "dft", "energy_above_hull_meV_per_atom": 72, "magnetic_order": "ferromagnetic", "kind_of_order_is_decided_in_this_method": false}, "notes_on_the_results": {"notes": ["Electrons, whose edge lies at the zone-boundary point k = (0, 1, 0.5): 0.96 mₑ at 21° from c, 3.25 at 20° from [101] and 420 along b, with a harmonic mean of 2.21. Their density-of-states mass, that of one band with both spins which would hold as many carriers as all their valleys do, is 2.63 mₑ. At the edge's own wavevector, the next band of its spin lies 0.33 eV higher. Among the states within 0.1 eV of the edge, that vertical distance falls to about 0.22 eV. The other spin's edge lies about 0.58 eV higher.", "Holes, whose edge lies at the zone-boundary point k = (0, 1, 0.5): 6.29 mₑ at 2° from c, 120 at 2° from the normal to the bc plane and 37000 along b, with a harmonic mean of 17.9. Their density-of-states mass, that of one band with both spins which would hold as many carriers as all their valleys do, is 9.26 mₑ. At the edge's own wavevector, the next band of its spin lies 1.30 eV lower. Among the states within 0.1 eV of the edge, that vertical distance falls to about 0.90 eV. The other spin's edge lies about 0.99 eV lower.", "The gap of these bands, 0.38 eV, is well under HSE06's, 0.77, so their edges may be other states than the real ones, or have other shapes.", "The remaining notes are on the crystal's structure and ground state.", "The ground state's moments on protactinium are the spins alone, without the orbital moments that spin–orbit coupling brings. The real moments on protactinium, and their order, may be quite different, or they may vanish.", "The magnetic order is undecided, since the lowest states are too close to rank with confidence."]}, "run_times": {"this_property": ["r²SCAN+rVV10 single point with band energies, 6 runs (11 atoms, 72 k-points, spin-polarised): from 33 s (bands at 1 k-point) to 1.9 min (bands at 320 k-points) on 16 vCPUs (Intel Xeon), summing to 7.0 min.", "BoltzTraP2, band interpolation and Boltzmann transport (11 atoms, 7 bands, 408 irreducible k-points): 4 s on 4 vCPUs (Intel Xeon).", "Together these used 1.9 vCPU-hours."]}}